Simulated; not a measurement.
{"formula": "W2RhPt2", "space_group": "C2/m", "property": "Bader charges", "method": {"name": "r²SCAN, with Bader's analysis of the density", "program": "our DFT code", "known_error": "In our tests on over 100 crystals, our DFT code's and VASP's mean charges of an element differed by 0.01 e in the median, and by about 0.3 e at most, in perchlorates, where our DFT code's match a calculation with all the electrons."}, "notes": ["A Bader charge is not an oxidation state: in a salt it's usually smaller, and in an alloy it also counts how the atoms share the space.", "Our own script averages the atoms' charges, and gives any maximum of the density on a bond between two like atoms of a non-metal or metalloid to those atoms.", "Electrons between the atoms, as in an electride, count as an atom's unless the density has a maximum there.", "The values leave out spin–orbit coupling."], "structure": {"cell": {"a": 9.184, "b": 2.728, "c": 6.825, "beta": 118.52}, "sites": [["W", "4i", 0.1995, 0, 0.7972], ["Rh", "2a", 0, 0, 0], ["Pt", "4i", 0.4039, 0, 0.6073]], "relaxed_in": "r²SCAN", "starting_structure": "a calculated one from the Alexandria database"}, "values": {"mean_charges_e": {"W": 0.81, "Rh": -0.36, "Pt": -0.63}, "mean_basin_volumes_Å3": {"W": 13.9, "Rh": 14.6, "Pt": 16.4}}, "ground_state": {"method": "r²SCAN", "program": "our DFT code", "energy_above_hull_meV_per_atom": 100, "magnetic_order": "none"}, "run_times": {"this_property": ["Our DFT code, r²SCAN single point with Bader charges (5 atoms, 1,152 k-points): 21 s on 4 vCPUs (AMD EPYC)."]}}